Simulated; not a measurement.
{"material": "amorphous Si₆₆La₂₄Sr₁₀ oxide", "family": "silicate glasses and oxynitrides", "design": {"base": "Si", "second": "La", "second_percent": 24, "third": "Sr", "third_percent": 10, "fourth": null, "fourth_percent": 0, "nitrogen": 0}, "nominal_atomic_percent": {"La": 8.63, "O": 64.03, "Si": 23.74, "Sr": 3.6}, "method": "One cell of this glass, which learned potentials quenched from the melt and DFT then relaxed. One cell's values scatter about the glass's. Springs kept the hot anions from pairing. So fast a quench leaves more disorder than a real glass has, and the composition may really crystallise or unmix. VASP then calculated the cells in r²SCAN+rVV10 at one k-point, without spin. A cell counts as relaxed if no force is over 0.15 eV/Å. A learned potential proposes how the ions follow a strain or a field, and directions in which it slides are pinned. That can leave one cell's modulus a fifth too high. The moduli are Voigt's averages, an upper bound. Neighbours are counted within 1.32 times the cation's usual distance to its three nearest anions, and their means are over the cations. The mean bond length averages each kind of bond's median. The formation energy is from the elements' crystals and molecules, whose runs had their own cutoff and k-meshes, with no correction. The electrons' responses are plain r²SCAN's. The spectrum is of independent electrons on a finer mesh, with the empty bands raised by HSE06's shift. Tauc's line is fitted where α is 30,000 to 200,000 per cm, and no gap is given where it ends well below the cells' lowest transitions. The index is at 633 nm, from ε∞ in a finite field, with that spectrum's dispersion.", "check_against_measurements": {"summary": "Against measurements on dense films and bulk glasses of oxides and oxynitrides, this method's mean error, and its root-mean-square error in a change, were: density 1% low and 5% (45 cases); Young's modulus 18% low and 21% (29 cases); index 1% high and 3% (34 cases); dielectric constant κ 3% low and 37% (76 cases); Tauc gap 13% low and 23% (31 cases, and 1 with no value). Over amorphous materials of all sorts, they were 1% high and 2% for 50 bond lengths, and 1% high and 13% for 53 coordination numbers. No formation energy or thermal conductivity was compared.", "properties": {"density": {"bar": "met", "least_change_taken_as_resolved": "12%"}, "Young's modulus": {"bar": "missed, with an error in a change of 21% (23% among films), against a bar of 11% and 64% for predicting no change", "least_change_taken_as_resolved": "26%"}, "refractive index": {"bar": "missed, with an error in a change of 4.1% among films, against a bar of 3.5% and 19% for predicting no change", "least_change_taken_as_resolved": "7%"}, "dielectric constant κ": {"bar": "missed, with an error in a change of 37% (45% among films), against a bar of 15% and 90% for predicting no change", "least_change_taken_as_resolved": "57%"}, "Tauc gap": {"bar": "missed, with an error in a change of 23%, against a bar of 9% and 39% for predicting no change", "least_change_taken_as_resolved": "26%"}, "mean bond length": {"bar": "missed, with an error in a change of 2.7% among films, against a bar of 2% and 22% for predicting no change", "least_change_taken_as_resolved": "4%"}, "mean coordination number": {"bar": "missed, with an error in a change of 13% (15% among films), against a bar of 10% and 69% for predicting no change", "least_change_taken_as_resolved": "17%"}}}, "atoms_in_the_cell": {"La": 8, "O": 62, "Si": 23, "Sr": 4}, "density_g_per_cm3": 3.764, "youngs_modulus_gpa": 83.516, "mean_coordination": 5.0, "mean_bond_length_angstrom": 2.054, "formation_energy_ev_per_atom": -3.23, "static_dielectric_constant": 9.015, "refractive_index": 1.682, "tauc_gap_ev": 6.477, "bulk_modulus_gpa": 67.748, "shear_modulus_gpa": 32.257, "electronic_dielectric_constant": 2.786, "hse06_gap_between_levels_at_gamma_ev": 5.501, "failures": [], "structure_from_the_learned_potential": {"cubic_cell_side_angstrom": 11.108, "positions_angstrom": {"La": [[0.303, 7.523, 8.1], [3.249, 10.209, 2.275], [1.047, 7.828, 4.087], [3.967, 4.063, 8.394], [0.604, 3.452, 6.264], [10.074, 1.295, 1.812], [1.71, 0.978, 10.225], [1.942, 3.579, 2.306]], "O": [[9.134, 7.43, 8.738], [2.38, 3.312, 9.826], [4.617, 8.688, 8.969], [9.145, 5.329, 4.35], [7.778, 1.017, 6.002], [3.524, 1.67, 6.374], [9.145, 0.586, 3.787], [8.03, 7.724, 4.695], [6.108, 2.818, 8.461], [1.698, 2.17, 4.514], [10.915, 10.551, 0.115], [8.167, 7.341, 1.244], [7.836, 9.898, 7.488], [6.558, 7.367, 8.175], [0.662, 4.983, 4.038], [2.739, 4.748, 6.536], [9.725, 2.654, 5.349], [4.517, 6.058, 9.449], [4.13, 1.341, 8.903], [5.742, 3.157, 2.299], [0.047, 10.037, 8.335], [5.511, 0.115, 7.07], [7.491, 9.708, 0.361], [10.38, 7.279, 5.758], [2.128, 8.191, 9.348], [5.383, 5.485, 3.435], [4.042, 0.799, 3.868], [10.306, 0.222, 6.204], [9.744, 1.071, 8.807], [1.193, 4.933, 0.459], [9.205, 5.354, 11.067], [11.032, 2.978, 10.221], [6.63, 10.036, 5.12], [5.08, 2.584, 10.882], [7.106, 9.226, 2.827], [1.205, 8.773, 1.669], [1.841, 7.29, 6.385], [6.495, 0.52, 10.06], [6.658, 4.57, 0.271], [7.827, 1.009, 1.241], [4.384, 6.711, 6.976], [3.964, 4.585, 1.053], [8.204, 6.001, 6.654], [5.41, 7.902, 4.368], [8.477, 3.018, 10.131], [10.343, 6.232, 2.234], [3.033, 10.427, 7.896], [3.906, 7.567, 2.234], [3.834, 3.392, 4.135], [7.624, 5.193, 8.988], [5.407, 11.058, 1.431], [10.462, 7.799, 0.075], [6.343, 3.28, 4.798], [9.655, 9.357, 1.979], [9.881, 3.569, 7.889], [3.259, 6.435, 4.513], [3.112, 10.266, 10.584], [1.445, 1.547, 1.359], [0.95, 1.486, 7.793], [2.293, 9.498, 4.09], [0.909, 5.278, 8.905], [10.295, 3.549, 2.449]], "Si": [[5.607, 1.783, 9.569], [1.052, 4.244, 10.123], [10.969, 9.164, 0.924], [4.984, 7.216, 8.425], [6.708, 0.082, 0.54], [6.981, 10.764, 6.546], [4.017, 0.535, 7.453], [9.586, 6.626, 0.854], [10.336, 4.923, 3.283], [3.045, 6.289, 6.138], [7.954, 4.532, 10.429], [8.997, 6.618, 5.355], [4.502, 6.857, 3.525], [9.785, 2.679, 9.188], [7.94, 6.574, 8.176], [6.805, 8.661, 4.317], [3.173, 9.397, 9.224], [8.115, 8.904, 1.635], [3.269, 1.892, 4.724], [5.329, 3.797, 0.845], [9.309, 1.113, 5.283], [5.363, 3.892, 3.738], [10.892, 0.371, 7.71]], "Sr": [[6.544, 0.991, 3.471], [7.728, 3.512, 6.678], [2.914, 6.727, 0.186], [8.905, 9.814, 9.46]]}}, "structure_relaxed_by_dft": {"cubic_cell_side_angstrom": 11.1, "positions_angstrom": {"La": [[0.308, 7.526, 8.112], [3.229, 10.245, 2.289], [1.089, 7.815, 4.102], [3.966, 4.068, 8.424], [0.594, 3.456, 6.256], [10.056, 1.306, 1.785], [1.691, 0.967, 10.196], [1.952, 3.566, 2.307]], "O": [[9.133, 7.432, 8.768], [2.37, 3.301, 9.855], [4.616, 8.686, 8.96], [9.151, 5.326, 4.366], [7.768, 1.029, 5.995], [3.534, 1.666, 6.366], [9.128, 0.606, 3.766], [8.042, 7.736, 4.677], [6.103, 2.823, 8.423], [1.704, 2.186, 4.515], [10.893, 10.544, 0.098], [8.153, 7.31, 1.2], [7.842, 9.871, 7.444], [6.557, 7.368, 8.184], [0.68, 4.994, 4.02], [2.744, 4.697, 6.54], [9.703, 2.674, 5.348], [4.524, 6.059, 9.496], [4.126, 1.35, 8.893], [5.743, 3.146, 2.283], [0.042, 10.027, 8.313], [5.507, 0.099, 7.067], [7.439, 9.673, 0.326], [10.389, 7.285, 5.755], [2.133, 8.175, 9.361], [5.406, 5.489, 3.415], [4.042, 0.826, 3.848], [10.302, 0.239, 6.172], [9.735, 1.077, 8.769], [1.172, 4.937, 0.479], [9.225, 5.317, 11.055], [11.011, 2.968, 10.221], [6.63, 10.05, 5.084], [5.096, 2.602, 10.854], [7.059, 9.181, 2.795], [1.174, 8.81, 1.72], [1.851, 7.244, 6.404], [6.482, 0.514, 10.027], [6.663, 4.585, 0.285], [7.821, 0.98, 1.211], [4.392, 6.642, 7.011], [3.958, 4.584, 1.067], [8.212, 6.021, 6.658], [5.409, 7.887, 4.403], [8.452, 2.997, 10.118], [10.32, 6.232, 2.241], [3.022, 10.421, 7.902], [3.88, 7.563, 2.264], [3.848, 3.41, 4.136], [7.624, 5.186, 8.98], [5.385, 11.055, 1.415], [10.482, 7.779, 0.08], [6.366, 3.272, 4.774], [9.604, 9.348, 1.949], [9.87, 3.593, 7.889], [3.281, 6.396, 4.534], [3.104, 10.262, 10.589], [1.458, 1.524, 1.366], [0.956, 1.488, 7.774], [2.337, 9.483, 4.13], [0.905, 5.273, 8.91], [10.273, 3.54, 2.465]], "Si": [[5.61, 1.789, 9.541], [1.04, 4.239, 10.133], [10.939, 9.162, 0.927], [4.988, 7.2, 8.449], [6.686, 0.067, 0.515], [6.976, 10.758, 6.524], [4.015, 0.533, 7.448], [9.588, 6.606, 0.84], [10.33, 4.924, 3.283], [3.056, 6.242, 6.155], [7.95, 4.522, 10.422], [8.999, 6.63, 5.353], [4.51, 6.849, 3.542], [9.767, 2.679, 9.175], [7.943, 6.578, 8.185], [6.799, 8.657, 4.308], [3.173, 9.389, 9.228], [8.069, 8.872, 1.6], [3.28, 1.915, 4.728], [5.329, 3.805, 0.838], [9.289, 1.131, 5.267], [5.379, 3.894, 3.721], [10.886, 0.371, 7.68]], "Sr": [[6.544, 0.997, 3.448], [7.72, 3.534, 6.665], [2.905, 6.726, 0.216], [8.874, 9.825, 9.432]]}}, "run_times": ["melt and quench on the learned potential PET-MAD-S 1.6 (with VASP's single points, to correct its pressure), 6 runs (97 to 103 atoms): 3,647 to 7,495 s each on 4 vCPUs (AMD EPYC, Intel Xeon).", "r²SCAN+rVV10 relaxation in VASP, 6 runs (97 to 103 atoms): 386 to 1,831 s each on 16 vCPUs (AMD EPYC, Intel Xeon).", "r²SCAN response to a field in VASP, 4 runs (97 to 103 atoms): 1,995 to 3,680 s each on 16 vCPUs (AMD EPYC).", "r²SCAN response to a field in VASP (again, by damped steps, as the Born charges had missed their sum rule), 2 runs (100 to 103 atoms): 2,728 to 2,955 s each on 16 vCPUs (AMD EPYC).", "r²SCAN+rVV10 force constants in VASP, 4 runs (97 to 103 atoms): 813 to 1,275 s each on 16 vCPUs (AMD EPYC).", "r²SCAN+rVV10 elastic constants in VASP, with no result: 1,679 s on 16 vCPUs (Intel Xeon).", "HSE06 levels in VASP, 4 runs (97 to 103 atoms): 205 to 327 s each on 16 vCPUs (AMD EPYC, Intel Xeon).", "r²SCAN optical spectrum in VASP, 4 runs (97 to 103 atoms): 1,004 to 1,361 s each on 16 vCPUs (AMD EPYC).", "r²SCAN+rVV10 elastic constants in VASP, 5 runs (97 to 103 atoms): 991 to 3,897 s each on 16 vCPUs (AMD EPYC)."]}